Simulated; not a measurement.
{"formula": "CdZn3Se4", "space_group": "P-43m", "property": "electronic permittivity and Born charges", "method": {"name": "HSE06 perturbation theory, with the ions held, on the structure from r²SCAN", "program": "dft", "known_error": "In our tests of HSE06 on 19 crystals without moments, the electronic permittivity was typically 2% from the measured one, and at worst 35% too low."}, "notes": ["The indices and the reflectance, at normal incidence, hold well below the gap and above the vibrations, and the polarisability is by Clausius and Mossotti's relation.", "Tensors have x along a and y in the plane of a and b, and a Born tensor is that of the atom at its site's listed position, with a row for each direction of the field.", "The structure's stability wasn't tested in HSE06.", "The remaining notes are on the crystal's structure and ground state.", "The gap in r²SCAN is typically 20 to 30% too narrow, by our tests."], "caution": "The crystal's structure or ground state is in some doubt; see the notes after the results.", "structure": {"cell": {"a": 5.783}, "sites": [["Cd", "1a", 0, 0, 0], ["Zn", "3c", 0, 0.5, 0.5], ["Se", "4e", 0.2615, 0.2615, 0.2615]], "relaxed_in": "r²SCAN", "starting_structure": "a calculated one from the Materials Project"}, "values": {"electronic_permittivity": 6.07, "refractive_index": 2.46, "principal_refractive_indices": [2.464, 2.464, 2.464], "birefringence": 0.0, "reflectance_below_the_gap": 0.179, "electronic_polarisability_Å3_per_formula_unit": 29.0, "electronic_permittivity_tensor": [[6.07, 0, 0], [0, 6.07, 0], [0, 0, 6.07]], "born_charges_e": [{"site": "Cd", "mean": 2.13}, {"site": "Zn", "mean": 2.11, "tensor": [[2.3, 0, 0], [0, 2.02, 0], [0, 0, 2.02]]}, {"site": "Se", "mean": -2.12, "tensor": [[-2.12, 0.07, 0.07], [0.07, -2.12, 0.07], [0.07, 0.07, -2.12]]}]}, "ground_state": {"method": "r²SCAN", "program": "dft", "energy_above_hull_meV_per_atom": 14, "magnetic_order": "none"}, "notes_on_the_results": {"notes": ["The remaining notes are on the crystal's structure and ground state.", "Learned potentials relaxed some other structures of this formula and put them higher, and DFT didn't calculate them, so one may still be lower."]}, "run_times": {"this_property": ["HSE06 single point (8 atoms, 3×3×3 k-mesh): 16 s on 16 vCPUs (AMD EPYC).", "HSE06 DFPT permittivity and Born charges with their ground state (8 atoms, 3×3×3 k-mesh, 6×6×6 k-mesh for the field's response in a reduced basis, 2×2×2 k-mesh for the exact exchange in that response): 4.5 min on 16 vCPUs (AMD EPYC).", "Together these used 76 vCPU-minutes."]}}